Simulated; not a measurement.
{"formula": "Ca3In2P4", "space_group": "Pnnm", "property": "electronic permittivity and Born charges", "method": {"name": "HSE06 perturbation theory, with the ions held, on the structure from r²SCAN", "program": "dft", "known_error": "In our tests of HSE06 on 19 crystals without moments, the electronic permittivity was typically 2% from the measured one, and at worst 35% too low."}, "notes": ["The indices and the reflectance, at normal incidence, hold well below the gap and above the vibrations, and the polarisability is by Clausius and Mossotti's relation. A single permittivity is a mean over directions, and the single index and the reflectance follow from the mean electronic permittivity. The principal indices are listed lowest first, and the birefringence is their spread.", "Tensors have x along a and y in the plane of a and b, and a Born tensor is that of the atom at its site's listed position, with a row for each direction of the field. An element's sites are numbered in the structure's order.", "The structure's stability wasn't tested in HSE06.", "The remaining notes are on the crystal's structure and ground state.", "The gap in r²SCAN is typically 20 to 30% too narrow, by our tests."], "caution": "Some of these results are doubtful; see the notes after them.", "values": {"electronic_permittivity": 8.47, "refractive_index": 2.91, "principal_refractive_indices": [2.862, 2.93, 2.941], "birefringence": 0.079, "reflectance_below_the_gap": 0.239, "electronic_polarisability_Å3_per_formula_unit": 36.8, "electronic_permittivity_tensor": [[8.19, 0, 0], [0, 8.65, 0], [0, 0, 8.58]], "born_charges_e": [{"site": "Ca1", "mean": 2.15, "tensor": [[2.59, 0.02, 0], [-0.17, 1.63, 0], [0, 0, 2.23]]}, {"site": "Ca2", "mean": 2.52, "tensor": [[2.07, -0.4, 0], [-0.01, 3.08, 0], [0, 0, 2.4]]}, {"site": "In", "mean": 2.44, "tensor": [[2.34, -0.19, 0], [-0.36, 2.26, 0], [0, 0, 2.74]]}, {"site": "P1", "mean": -3.17, "tensor": [[-2.64, -0.17, 0], [-0.08, -3.24, 0], [0, 0, -3.63]]}, {"site": "P2", "mean": -2.87, "tensor": [[-3.07, 0.05, 0], [0.26, -2.91, 0], [0, 0, -2.63]]}]}, "structure": {"cell": {"a": 6.523, "b": 15.802, "c": 4.188}, "sites": [["Ca", "2a", 0, 0, 0], ["Ca", "4g", 0.2711, 0.1953, 0], ["In", "4g", 0.1374, 0.4116, 0], ["P", "4g", 0.2363, 0.8283, 0], ["P", "4g", 0.2528, 0.569, 0]], "relaxed_in": "r²SCAN", "starting_structure": "a calculated one from the Alexandria database"}, "ground_state": {"method": "r²SCAN", "program": "dft", "energy_above_hull_meV_per_atom": 0, "magnetic_order": "none"}, "notes_on_the_results": {"notes": ["Those differ slightly, which adds to the error of any difference between the runs, and can by itself fail a check.", "The field's k-mesh was a little too coarse. So HSE06's response is corrected by two thirds of the change that r²SCAN shows from that mesh to a converged one, since HSE06's electronic permittivity changed by about that share in our tests. Uncorrected, the mean electronic permittivity is 8.25.", "Where the gap without exact exchange is narrow or closed, as it is here, HSE06's electronic permittivity can be far off.", "The remaining notes are on the crystal's structure and ground state.", "Learned potentials relaxed some other structures of this formula and put them higher, and DFT didn't calculate them, so one may still be lower."]}, "run_times": {"this_property": ["HSE06 single point (18 atoms, 24 k-points): 28 s on 16 vCPUs (AMD EPYC).", "HSE06 DFPT permittivity and Born charges with their ground state (18 atoms, 24 k-points): 22 min on 32 vCPUs (AMD EPYC).", "r²SCAN DFPT permittivity and Born charges with their ground state (18 atoms, 24 k-points): 82 s on 16 vCPUs (AMD EPYC).", "r²SCAN DFPT permittivity and Born charges with their ground state (18 atoms, 48 k-points, 231-point k-mesh for the density and further k-points of its own for the field's response): 2.5 min on 16 vCPUs (AMD EPYC).", "Together these used 13 vCPU-hours."]}}